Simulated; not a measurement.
{"formula": "(NH4)2Se2", "space_group": "Amm2", "property": "effective masses", "method": {"name": "r²SCAN+rVV10 without spin–orbit coupling or phonons, as the bare bands' conductivity masses, averaged over each edge's carriers at 300 K", "program": "The DFT code and BoltzTraP2 26.3.1", "known_error": "We have no test on crystals of molecules, whose masses depend strongly on the functional, and whose real carriers often hop as small polarons."}, "notes": ["A carrier's mass is the harmonic mean over directions.", "The distance to the next band is the least at one k-point, among the states within 0.1 eV of the edge.", "Coordinates of k are in the reciprocal axes of the conventional cell."], "caution": "Some of these results are doubtful; see the notes after them.", "structure": {"cell": {"a": 5.721, "b": 5.78, "c": 8.918}, "sites": [["N", "2a", 0, 0, 0], ["N", "2b", 0.5, 0, 0.3314], ["H", "4c", 0.1417, 0, 0.9283], ["H", "4c", 0.3567, 0, 0.403], ["H", "4d", 0, 0.1479, 0.0646], ["H", "4e", 0.5, 0.1468, 0.2661], ["Se", "4c", 0.2121, 0, 0.6587]], "relaxed_in": "r²SCAN+rVV10", "starting_structure": "a calculated one from the Alexandria database"}, "values": {"electron_mass_mₑ": 0.29, "electron_masses_by_direction_mₑ": {"along a": 0.11, "along c": 1.9, "along b": 2.0}, "electron_density_of_states_mass_mₑ": 0.68, "effective_density_of_conduction_states_at_300_K_per_cm3": 1.4e+19, "conduction_bottom_at": "zone-boundary point k = (0.5, 0, 0)", "distance_to_the_next_conduction_band_eV": 2.53, "hole_mass_mₑ": 1.6, "hole_masses_by_direction_mₑ": {"along a": 0.62, "along c": 5.8, "along b": 8.0}, "hole_density_of_states_mass_mₑ": 2.7, "effective_density_of_valence_states_at_300_K_per_cm3": 1.1e+20, "valence_top_at": "Γ", "distance_to_the_next_valence_band_eV": 0.16}, "ground_state": {"method": "r²SCAN+rVV10", "program": "dft", "energy_above_hull_meV_per_atom": 0, "magnetic_order": "none"}, "notes_on_the_results": {"notes": ["The gap of these bands, 0.75 eV, is well under HSE06's with spin–orbit coupling, 1.36, so a light band's mass is probably too light.", "The remaining notes are on the crystal's structure and ground state.", "In our tests on crystals of molecules, so narrow a gap in r²SCAN+rVV10 was typically 25 to 40% narrower than HSE06's, which may itself be too narrow."]}, "run_times": {"this_property": ["r²SCAN+rVV10 single point with band energies, 6 runs (12 atoms, 144 k-points): from 7 s (bands at 76 k-points) to 16 s (bands at 251 k-points) on 16 vCPUs (Intel Xeon), summing to 76 s.", "BoltzTraP2, band interpolation and Boltzmann transport (12 atoms, 3 bands, 737 irreducible k-points): 21 s on 4 vCPUs (AMD EPYC).", "Together these used 22 vCPU-minutes."]}}